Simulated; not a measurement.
{"formula": "ZnNi2WO6", "space_group": "R3", "property": "relaxed structure and formation energy", "method": {"name": "r²SCAN+U (U = 2.4 eV on Ni and 3 eV on W)", "program": "dft", "known_error": "On oxides and halides with a U in our tests, it missed measured formation enthalpies by 0.03 eV per atom and volumes by 1% on average. Its competing phases and elements may have used any of our builds. Put on one zero, their energies agreed within 0.13 meV per atom in nine of ten, but about one magnetic run in fifty ended in another state."}, "notes": ["A learned potential took the relaxation's first steps, and DFT finished it. No distortion of lower symmetry was looked for, except any that an order of spins or orbitals brings, so the crystal may be unstable against one.", "The values with spin–orbit coupling rest on a further run, with no atom moved and the spins started along c. All the others leave it out.", "The hull is built from a list of measured and predicted phases of these elements, in the same method. Most of those were relaxed by a learned potential and then loosely by DFT, which in a few left the potential's cell as it was.", "The energies of the metals with a U, and of O₂, F₂ and Cl₂, each have a shift that is fitted to measured formation enthalpies.", "A label such as Ni1 counts that element's sites, in the structure's order.", "The formation energy is relative to hcp Zn, Ni's fitted energy, W's fitted energy and O₂'s fitted energy.", "Our list of phases has no other structure of this formula, so none was compared.", "Its gap is called direct or indirect in the zone of the magnetic cell, which is twice as large as the crystal's primitive cell and folds its bands.", "The formation energy isn't corrected for spin–orbit coupling.", "In our tests on oxides of divalent Mn or Ni, the gap in r²SCAN with a U was mostly too narrow, by up to 1.8 eV.", "r²SCAN+U can choose the wrong magnetic order, or give one to a crystal that really has none."], "structure": {"cell": {"a": 5.122, "c": 13.944}, "sites": [["Zn", "3a", 0, 0, 0], ["Ni", "3a", 0, 0, 0.2232], ["Ni", "3a", 0, 0, 0.724], ["W", "3a", 0, 0, 0.522], ["O", "9b", 0.0216, 0.6843, 0.1286], ["O", "9b", 0.0441, 0.3734, 0.2879]], "relaxed_in": "r²SCAN+U (U = 2.4 eV on Ni and 3 eV on W)", "before_relaxation": {"source": "a calculated one, made by putting other elements into a structure from the Materials Project or the Crystallography Open Database and relaxing it with the learned potential PET-OMat", "space_group": "R3", "cell": {"a": 5.18, "c": 14.138}, "sites": [["Zn", "3a", 0, 0, 0], ["Ni", "3a", 0, 0, 0.2181], ["Ni", "3a", 0, 0, 0.7219], ["W", "3a", 0, 0, 0.5211], ["O", "9b", 0.0214, 0.6858, 0.1234], ["O", "9b", 0.0422, 0.3722, 0.283]]}}, "values": {"formation_energy_eV_per_atom": -1.703, "energy_above_hull_meV_per_atom": 50, "band_gap_eV": 2.86, "gap_is_direct": false, "least_direct_gap_eV": 2.94, "density_g_per_cm3": 7.27, "volume_Å3_per_atom": 10.56, "magnetic_order": "antiferromagnetic", "kind_of_order_is_decided_in_this_method": true, "net_moment_μB_per_formula_unit": 0.0, "band_gap_with_spin_orbit_eV": 2.79, "dimensions_of_bonding": 3, "is_polar": true, "nearest_neighbours_Å": {"W–O": 1.84, "Zn–O": 1.95, "Ni–O": 2.02}, "neighbours": {"Zn": "6 O (3 at 1.95 and 3 at 2.45 Å) [ZnO₆ octahedron, uneven bonds, angles 72 to 110°]", "Ni1": "6 O (3 at 2.02 and 3 at 2.13 Å) [NiO₆ octahedron, angles 80 to 102°]", "Ni2": "6 O (3 at 2.06 and 3 at 2.07 Å) [NiO₆ octahedron, angles 77 to 99°]", "W": "6 O (3 at 1.84 and 3 at 2.04 Å) [WO₆ octahedron, uneven bonds, angles 79 to 101°]", "O1": "1 W at 1.84 Å, 2 Ni at 2.06 and 2.13 Å and 1 Zn at 2.45 Å", "O2": "1 Zn at 1.95 Å, 2 Ni at 2.02 and 2.07 Å and 1 W at 2.04 Å"}, "shortest_distances_of_other_pairs_Å": {"Ni–W": 2.82, "Zn–Ni": 3.06, "Zn–W": 3.58, "Ni–Ni": 3.75}, "lowest_mixture_of_other_formulas": [{"formula": "NiWO4", "space_group": "P2/c", "share_of_atoms": 0.6, "formation_energy_eV_per_atom": -1.94, "structure_is_from": "the Materials Project"}, {"formula": "NiO", "space_group": "Fm-3m", "share_of_atoms": 0.2, "formation_energy_eV_per_atom": -1.234, "structure_is_from": "the Materials Project"}, {"formula": "ZnO", "space_group": "P6_3mc", "share_of_atoms": 0.2, "formation_energy_eV_per_atom": -1.71, "structure_is_from": "the Materials Project"}], "energy_above_that_mixture_meV_per_atom": 50}, "notes_on_the_results": {"notes": ["Through its 6 O, Zn shares a face with 1 Ni, edges with 3 Ni, and corners with 3 Ni and 6 W. Through its 6 O, Ni1 shares a face with 1 Zn, edges with 3 W, and corners with 3 Zn and 6 Ni (Ni–O–Ni 127 to 134°). Through its 6 O, Ni2 shares a face with 1 W, edges with 3 Zn, and corners with 6 Ni (Ni–O–Ni 127 to 134°) and 3 W. Through its 6 O, W shares a face with 1 Ni, edges with 3 Ni, and corners with 6 Zn and 3 Ni.", "Occupations of the d shells' natural orbitals, out of 1 for each spin, with U = 2.4 eV on Ni and 3 eV on W: Ni1, majority 1.00 × 3, 0.99 × 2 and minority 1.00 × 2, 0.99, 0.15 × 2; Ni2, majority 1.00 × 3, 0.99 × 2 and minority 1.00 × 2, 0.99, 0.15 × 2; W, majority 0.40 × 2, 0.34 × 2, 0.33 and minority 0.40 × 2, 0.32 × 3."]}, "run_times": {"relaxation_and_ground_state": ["r²SCAN+U single point, 8 runs: from 6 s (10 atoms, 98 k-points, light settings) to 17 s (20 atoms, 49 k-points, spin-polarised, light settings) on 4 vCPUs (AMD EPYC), summing to 95 s.", "r²SCAN+U single point, 8 runs (spin-polarised): from 10 s (20 atoms, 64 k-points, light settings) to 40 s (20 atoms, 256 k-points) on 16 vCPUs, summing to 2.3 min.", "r²SCAN+U relaxation, 3 runs (spin-polarised): from 9 s (10 atoms, 98 k-points, 7 steps) to 13 s (10 atoms, 98 k-points, 8 steps) on 16 vCPUs (AMD EPYC), summing to 34 s.", "r²SCAN+U single point with band energies, 3 runs (20 atoms, 256 k-points, spin-polarised): from 21 s (bands at 15 k-points) to 28 s (bands at 46 k-points) on 16 vCPUs (AMD EPYC), summing to 72 s.", "r²SCAN+U single point with band energies (20 atoms, 32 k-points, bands at 9 k-points, spin-polarised): 20 s on 4 vCPUs (AMD EPYC).", "r²SCAN+U+SOC single point with band energies (20 atoms, 32 k-points, bands at 9 k-points): 65 s on 16 vCPUs (AMD EPYC).", "Together these used 90 vCPU-minutes."]}}